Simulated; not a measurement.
{"formula": "C11H12N4O", "space_group": "C2/c", "property": "orbital make-up of the electronic states", "method": {"name": "r²SCAN+rVV10, with Löwdin's projections of the states", "program": "our DFT code", "known_error": "In our tests on 61 crystals, our DFT code and VASP agreed within 0.05 eV on a centre and 1 point on a share nine times in ten, but another choice of orbitals often changes a share by 10 to 60% of itself, and typically moves a centre by 0.1 eV, or by 0.3 for an early metal's d and 0.7 for a metal's p."}, "notes": ["Our DFT code projects the states on free atoms' orbitals, made orthogonal by Löwdin's method, and our own script averages over energy, so counts and shares are approximate.", "A shell's centre is the mean energy of the middle 80% of its filled states, over all its element's atoms, and its marks are the means around their 10% and 90% points. Its count includes its share of the bonds, so a formally empty shell has one too.", "What a shell has below the lowest energy that is counted, as in the 2s bands of N, O and F, is left out, so its count can be short.", "Energies are from the valence-band top, and states are counted down to −12 eV. A shell may have gaps between its marks, so its centre is a mean and needn't be a level. Weight in a distant band can pull a mark far out, and the centre too.", "The shares of the highest filled and the lowest empty state are means over any states that are degenerate with them. Those within 0.3 eV can differ, since a flatter band nearby can outweigh that state.", "The rest of the states lies in shells that aren't named, such as most elements' outer s, or in no orbital, as between the atoms.", "The remaining notes are on the crystal's structure and ground state.", "In a crystal of molecules, the gap in r²SCAN+rVV10 was typically 35 to 45% narrower than by G₀W₀ in our tests."], "structure": {"cell": {"a": 14.342, "b": 4.549, "c": 15.879, "beta": 108.52}, "sites": [["C", "4e", 0, -0.0197, 0.25], ["C", "8f", 0.095, 0.2943, 0.0087], ["C", "8f", 0.139, 0.5008, 0.4688], ["C", "8f", 0.2103, 0.363, 0.1437], ["C", "8f", 0.2245, 0.3577, 0.5197], ["C", "8f", 0.2402, 0.0699, 0.39], ["H", "8f", 0.0293, 0.1803, 0.969], ["H", "8f", 0.0483, 0.3957, 0.7062], ["H", "8f", 0.0799, 0.0568, 0.6656], ["H", "8f", 0.1055, 0.4571, 0.3986], ["H", "8f", 0.1743, 0.1695, 0.3455], ["H", "8f", 0.2379, 0.3041, 0.2136], ["O", "4e", 0, 0.2565, 0.25], ["N", "8f", 0.0515, 0.1727, 0.7069], ["N", "8f", 0.129, 0.2241, 0.0947]], "relaxed_in": "r²SCAN+rVV10", "starting_structure": "a measured one from the Crystallography Open Database"}, "values": {"filled_shells": {"C 2p": {"electrons_per_atom": 2.7, "centre_eV": -4.62, "lower_mark_eV": -9.4, "upper_mark_eV": -0.7}, "H 1s": {"electrons_per_atom": 0.6, "centre_eV": -5.93, "lower_mark_eV": -9.6, "upper_mark_eV": -2.7}, "O 2p": {"electrons_per_atom": 4.8, "centre_eV": -2.01, "lower_mark_eV": -6.1, "upper_mark_eV": -0.2}, "N 2p": {"electrons_per_atom": 3.9, "centre_eV": -3.84, "lower_mark_eV": -8.8, "upper_mark_eV": -0.2}}, "shares_within_0.3_eV_of_the_valence_band_top_percent": {"N 2p": 56, "O 2p": 25, "C 2p": 16, "H 1s": 1, "the rest": 3}, "shares_within_0.3_eV_of_the_conduction_band_bottom_percent": {"C 2p": 69, "N 2p": 27, "the rest": 4}, "shares_of_the_highest_filled_state_percent": {"N 2p": 68, "C 2p": 29, "the rest": 2}, "shares_of_the_lowest_empty_state_percent": {"C 2p": 72, "N 2p": 23, "the rest": 4}}, "ground_state": {"method": "r²SCAN+rVV10", "program": "our DFT code", "energy_above_hull_meV_per_atom": 155, "magnetic_order": "none"}, "notes_on_the_results": {"notes": ["The remaining notes are on the crystal's structure and ground state.", "Its volume ends 7% smaller than in the measured structure from which it began. The calculation leaves out thermal and zero-point expansion."]}, "run_times": {"this_property": ["Our DFT code, r²SCAN+rVV10 single point with density of states (56 atoms, 6×6×6 k-mesh, 13×13×13 k-mesh for the density of states): 2.7 min on 16 vCPUs (AMD EPYC)."]}}